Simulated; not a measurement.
{"about": "The threshold displacement energy is the least kinetic energy that one atom of a crystal has to be given for a defect to be left behind. It decides which ions and electrons damage the crystal in plasma etching, ion implantation and electron microscopy, and it depends strongly on the direction of the kick. This record gathers one atom's thresholds in all the directions that were calculated, each of which has a record of its own. Simulators of implantation and radiation damage take the mean over directions. The damage may be among any of the crystal's elements, and not only the struck one.", "case": "S, bonded to 3 W, in WS2 (2H structure)", "method": "Born–Oppenheimer molecular dynamics in r²SCAN, in VASP (plane waves to 300 eV, the PAW files W_sv, S, the Γ point alone, no spin, and Gaussian smearing of 0.1 eV), in a cell of 150 atoms at the lattice constants of r²SCAN+rVV10. One atom of the relaxed crystal is given the kick, and our own velocity Verlet integrator moves the atoms on VASP's forces. Friction on the half of the atoms that lie farthest from the kick stands in for the rest of the crystal. A trajectory ends once every atom is back on a site of its own element, though not necessarily its first one, or once the damage has stopped changing. What is left is then relaxed, and counts as damage if an atom is still out of place and the cell lies over 0.5 eV above the perfect one. The kick is raised in strides of 20%, or more while no atom gets far, and the first stride that leaves damage is halved. Where an atom first went over 1.8 bonds and came back, at under two thirds of the threshold, the kicks 9.5% on either side are tried too. This is the bulk crystal, in which the next layer stops an atom that would leave a monolayer.", "limits": "The nuclei are classical and start at rest, with no thermal or zero-point motion, which would blur the threshold. The electrons stay in their lowest state without spin, so excited states and doping play no part. The cell as a whole is neutral, though a vacancy and an interstitial in it can take opposite charges. Damage counts as lasting if it's still there at the end, however small the barrier to its healing, so much of it may not survive at room temperature. A stronger kick doesn't always leave more damage, and a narrow window of damage can be missed between the kicks that were tried, or below them.", "tests_of_the_method": "The cell's size, the friction and the rules for ending a trajectory were tested without DFT, on 180 thresholds in eight classical models of Si, diamond, SiC, GaN, CdTe, quartz and MgO, against longer runs in cells of about 4,000 atoms with no friction, and with the damage relaxed in both. Of the thresholds for any damage, 60% were the same and 86% within 20%, but 8% differed by over a factor of 1.5, and those for a vacancy and an interstitial did about as well. In the same models a search in steps of 9.5% found a lower window of damage in a tenth of the cases, a median 30% lower. The PAW files' errors at short range are from two free atoms' energy in r²SCAN, in VASP at 400 eV, less that with all electrons, in PySCF. Of 24 relaxed vacancy–interstitial pairs that were drawn at random (in Al2O3, AlN, GaAs, Ge, MgO, Si3N4, SiC, SiGe, SiO2), and run for 0.5 ps at about 250 K, 24 lasted. ", "lab_check": "In crystals of this sort these thresholds haven't been checked against measurements. In oxides, the same method's least thresholds for O came out 60% and 72% under two measured ones.", "crystal_in_r²SCAN": {"name": "WS2 (2H structure)", "axes_in_which_directions_are_indexed_Å": {"a": [3.173, 0.0, 0.0], "b": [-1.587, 2.748, 0.0], "c": [0.0, 0.0, 12.453]}, "volume_per_atom_Å³": 18.1, "masses_Da": {"W": 183.84, "S": 32.06}, "shortest_distance_between_the_supercell's_images_Å": 15.0, "the_struck_atom's_bonds_Å": {"W": [2.41, 2.41, 2.41]}, "note": "The cell, and so its axes and volume, are r²SCAN+rVV10's.", "the_struck_atom's_Bader_charge": -0.68, "mean_Bader_charges": {"W": 1.37, "S": -0.68}}, "threshold_in_r²SCAN_for_any_lasting_damage": {"least_found": {"eV": 9.52, "direction": "about 3° off the line of one of its bonds, away from that neighbour, 98° from pointing at a bonded neighbour"}, "mean_over_random_directions": {"eV": 21.7, "standard_error_eV": 6.5, "standard_error_as_percent": 30, "directions": 6}}, "threshold_in_r²SCAN_for_a_vacancy_and_an_interstitial": {"least_found": {"eV": 9.52, "direction": "about 3° off the line of one of its bonds, away from that neighbour, 98° from pointing at a bonded neighbour"}, "mean_over_random_directions": {"eV": 21.7, "standard_error_eV": 6.5, "standard_error_as_percent": 30, "directions": 6}}, "by_direction_in_r²SCAN": [{"direction": "about 3° off [0 0 0 1], 47° from pointing at a bonded neighbour", "unit_vector": [0.036, -0.038, 0.999], "for_any_lasting_damage_eV": 34.2, "for_a_vacancy_and_an_interstitial_eV": 34.2, "doubts": ["Some of these results are doubtful; see the notes after them."], "notes_on_the_results": {"doubts": ["At 35.7 eV the total energy drifted by -1.5 eV, or 4% of the kick."]}}, {"direction": "about 3° off [0 0 0 −1], 128° from pointing at a bonded neighbour", "unit_vector": [0.052, 0.006, -0.999], "for_any_lasting_damage_eV": 41.0, "for_a_vacancy_and_an_interstitial_eV": 41.0, "note": "The site that is emptied is one of W. In this direction the damage was watched three times as long as in others, since that of one kick had healed, or seemed to change, after the usual time.", "doubts": ["Some of these results are doubtful; see the notes after them."], "notes_on_the_results": {"doubts": ["At 42.8 eV the total energy drifted by -2.1 eV, or 5% of the kick."]}}, {"direction": "about 3° off [1 1 −2 0], 47° from pointing at a bonded neighbour", "unit_vector": [0.454, 0.891, -0.003], "for_any_lasting_damage_eV": 23.7, "for_a_vacancy_and_an_interstitial_eV": 23.7, "note": "This direction was run again in a slightly larger cell of another shape. The first, which other directions use, repeats along the kick after only five S atoms, and in WSe2 a chain of replacements moved all five."}, {"direction": "about 3° off [1 0 −1 0], 65° from pointing at a bonded neighbour", "unit_vector": [0.849, 0.526, 0.042], "for_any_lasting_damage_eV": 23.7, "for_a_vacancy_and_an_interstitial_eV": 23.7, "doubts": ["Some of these results are doubtful; see the notes after them."], "notes_on_the_results": {"doubts": ["At 24.8 eV the total energy drifted by -0.9 eV, or 4% of the kick."]}}, {"direction": "about 3° off the line of one of its bonds, towards that neighbour, 3° from pointing at a bonded neighbour", "unit_vector": [-0.626, -0.371, 0.686], "for_any_lasting_damage_eV": 16.4, "for_a_vacancy_and_an_interstitial_eV": 16.4}, {"direction": "about 3° off the line of one of its bonds, away from that neighbour, 98° from pointing at a bonded neighbour", "unit_vector": [0.648, 0.342, -0.68], "for_any_lasting_damage_eV": 9.52, "for_a_vacancy_and_an_interstitial_eV": 9.52}, {"direction": "random direction 1, along [−1 0.24 0.76 0.03], 38° from pointing at a bonded neighbour", "unit_vector": [-0.954, -0.29, 0.072], "for_any_lasting_damage_eV": 19.7, "for_a_vacancy_and_an_interstitial_eV": 19.7}, {"direction": "random direction 2, along [−0.18 −0.82 1 0.12], 50° from pointing at a bonded neighbour", "unit_vector": [-0.158, -0.948, 0.276], "for_any_lasting_damage_eV": 11.4, "for_a_vacancy_and_an_interstitial_eV": 11.4, "note": "In this direction the damage was watched three times as long as in others, since that of one kick had healed, or seemed to change, after the usual time.", "doubts": ["Some of these results are doubtful; see the notes after them."], "notes_on_the_results": {"doubts": ["At 11.9 eV an atom ends 0.83 bonds from its own site, close to where that site would count as empty or not, so the threshold for a vacancy may rest on our choice of that limit."]}}, {"direction": "random direction 3, along [0.7 0.3 −1 0.48], 31° from pointing at a bonded neighbour", "unit_vector": [0.43, 0.462, 0.776], "for_any_lasting_damage_eV": 53.8, "for_a_vacancy_and_an_interstitial_eV": 53.8}, {"direction": "random direction 4, along [−0.11 −0.89 1 −0.55], 104° from pointing at a bonded neighbour", "unit_vector": [-0.058, -0.601, -0.797], "for_any_lasting_damage_eV": 15.0, "for_a_vacancy_and_an_interstitial_eV": 15.0}, {"direction": "random direction 5, along [−1 0.04 0.96 0.42], 4° from pointing at a bonded neighbour", "unit_vector": [-0.637, -0.338, 0.693], "for_any_lasting_damage_eV": 16.4, "for_a_vacancy_and_an_interstitial_eV": 16.4}, {"direction": "random direction 6, along [0.8 −1 0.2 −0.14], 60° from pointing at a bonded neighbour", "unit_vector": [0.72, -0.617, -0.318], "for_any_lasting_damage_eV": 13.7, "for_a_vacancy_and_an_interstitial_eV": 13.7}], "structures": {"about": "Lengths are in Å, positions are Cartesian, and atoms are counted from 0.", "primitive_cell": {"symbols": ["W", "W", "S", "S", "S", "S"], "cell": [[3.1731, 0.0, 0.0], [-1.5865, 2.748, 0.0], [0.0, 0.0, 12.4532]], "positions": [[0.0, 1.832, 3.1133], [1.5865, 0.916, 9.3399], [0.0, 1.832, 7.7764], [1.5865, 0.916, 4.6768], [1.5865, 0.916, 1.5498], [0.0, 1.832, 10.9034]]}, "struck_atom_of_the_primitive_cell": 2, "supercell_in_primitive_vectors": [[3, 2, -1], [2, 3, 1], [5, 0, 0]], "struck_atom_of_the_supercell": {"number": 2, "starts_at": [0.0, 1.832, 7.779]}}, "run_times": ["a leg of a r²SCAN trajectory in VASP, 114 runs (150 to 168 atoms): 439 to 7,514 s each on 32 vCPUs (AMD EPYC, Intel Xeon).", "r²SCAN relaxation after a trajectory, in VASP, 15 runs (150 to 168 atoms): 344 to 1,775 s each on 32 vCPUs (AMD EPYC, Intel Xeon)."]}